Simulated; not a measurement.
{"material": "amorphous Ga₀.₆Zr₀.₄O₁.₂₄N₀.₃₁ on Si", "family": "amorphous insulators on silicon, germanium and other cubic channels", "design": {"channel": "Si", "host": "Ga", "guest": "Zr", "share": 0.4, "nitrogen": 0.2}, "what": "one cell of amorphous Ga₀.₆Zr₀.₄O₁.₂₄N₀.₃₁", "formula": "Ga27Zr18N13O57", "method": "Quenched from the melt with the learned potential PET-MAD, which also gave the vibrations, and relaxed with its cell in r²SCAN (our DFT code). The gap with vibrations is from one snapshot, so its difference from the gap at rest is noisy. A gap is at Γ. It passes over one filled level for every 20 anions, and up to as many empty ones that are spread over fewer than ten atoms. The optical permittivity is from r²SCAN in VASP.", "check_against_measurements": {"summary": "This method failed its check, against internal photoemission from one group on 12 channels and photoemission from seven groups on silicon. Between channels, a change in the insulator's conduction edge over the channel's valence edge was 0.68 eV off (root mean square), where 0.5 was allowed and predicting no change gives 0.70. A change of insulator was 0.69 eV off for electrons, against 0.64, and 0.87 for holes, against 0.92. Without silica, both were about twice as far off as predicting no change. Against internal photoemission, the conduction edges of insulators other than silica lay 0.5 eV too low on silicon, on average, and 0.5 eV too high on germanium. Barriers for holes were 0.7 eV too high on average, and Al₂O₃'s and HfO₂'s on silicon 0.9 to 2.3 eV too high. Nine of the alloy channels weren't compared, SiGe among them. The channel's gap, which the barrier for electrons subtracts, is unchecked, as are the density, the permittivity and the bonds.", "properties": {}}, "caveats": ["By our own rule, a cell is partly crystallised if its cations' strongest Bragg peak is over half a perfect crystal's. Glassy ones have 0.15 to 0.4 of it, and some lie between.", "The hybrid's gaps of these glasses can miss those of real films by about 2 eV either way. Silica's is 9.9 eV against a measured 8.9 (Afanas'ev and Stesmans, 2000)."], "quench_ps": 15.3, "partly_crystallised": false, "density_g_cm3": 5.007, "optical_permittivity_zz": 4.133, "gap_ev": {"r2scan": 3.198, "hse06": 4.165, "dielectric_dependent_pbe0": 4.834, "dielectric_dependent_pbe0_with_vibrations": 4.351}, "cations": {"Ga": {"anions_around": 4.074, "median_bond_angstrom": 1.889}, "Zr": {"anions_around": 6.111, "median_bond_angstrom": 2.137}}, "largest_force_left_ev_angstrom": 0.02, "structure_from_learned_potential": {"lattice_angstrom": [[11.558, 0.0, 0.0], [0.0, 11.558, 0.0], [0.0, 0.0, 11.558]], "sites_fractional": [["N", 0.6076, 0.489, 0.628], ["Ga", 0.5065, 0.0805, 0.5385], ["N", 0.5434, 0.8743, 0.8412], ["O", 0.7137, 0.5408, 0.1408], ["Ga", 0.3266, 0.1683, 0.7185], ["O", 0.8039, 0.9056, 0.8503], ["Zr", 0.2765, 0.9524, 0.1936], ["Zr", 0.7074, 0.8174, 0.4445], ["Zr", 0.4736, 0.5863, 0.543], ["O", 0.3339, 0.4597, 0.564], ["O", 0.2796, 0.8803, 0.5919], ["Ga", 0.7344, 0.0564, 0.2526], ["O", 0.2705, 0.0262, 0.3613], ["Zr", 0.3722, 0.338, 0.1414], ["O", 0.9685, 0.2167, 0.5678], ["Zr", 0.008, 0.3576, 0.4734], ["Ga", 0.585, 0.1587, 0.7814], ["Ga", 0.276, 0.175, 0.4179], ["N", 0.6906, 0.2041, 0.308], ["Zr", 0.0671, 0.5047, 0.1184], ["N", 0.1882, 0.2613, 0.7332], ["N", 0.4627, 0.2684, 0.7435], ["O", 0.4598, 0.5017, 0.3896], ["O", 0.9808, 0.6432, 0.8027], ["O", 0.6982, 0.7896, 0.0609], ["Zr", 0.11, 0.9174, 0.5891], ["O", 0.6166, 0.6599, 0.457], ["O", 0.7904, 0.6818, 0.3149], ["Zr", 0.7724, 0.2165, 0.4894], ["O", 0.6554, 0.0313, 0.1131], ["O", 0.465, 0.7241, 0.6562], ["Zr", 0.8229, 0.6903, 0.1382], ["N", 0.3738, 0.2768, 0.3272], ["O", 0.7099, 0.8428, 0.6255], ["O", 0.9499, 0.4094, 0.1879], ["O", 0.1757, 0.2999, 0.4421], ["O", 0.1267, 0.9974, 0.1326], ["Ga", 0.2202, 0.6722, 0.3609], ["Zr", 0.3767, 0.8805, 0.4318], ["N", 0.222, 0.7978, 0.2537], ["O", 0.1407, 0.6691, 0.0341], ["Ga", 0.6704, 0.5236, 0.79], ["Ga", 0.7914, 0.2822, 0.8076], ["O", 0.4433, 0.9345, 0.2764], ["Ga", 0.094, 0.7697, 0.1556], ["Ga", 0.5322, 0.2358, 0.3039], ["Zr", 0.5786, 0.5658, 0.2738], ["O", 0.5705, 0.2253, 0.4971], ["O", 0.9084, 0.1706, 0.7982], ["O", 0.6789, 0.9101, 0.2987], ["O", 0.7015, 0.3193, 0.0871], ["Ga", 0.9694, 0.993, 0.1204], ["O", 0.2968, 0.7983, 0.8462], ["O", 0.5387, 0.723, 0.2229], ["Ga", 0.5589, 0.8767, 0.6771], ["Ga", 0.1577, 0.0296, 0.8726], ["O", 0.0068, 0.8141, 0.6759], ["O", 0.1316, 0.1652, 0.9449], ["O", 0.7046, 0.4515, 0.3539], ["O", 0.8925, 0.2777, 0.3644], ["Ga", 0.6308, 0.1778, 0.0513], ["Ga", 0.041, 0.1868, 0.7039], ["O", 0.9165, 0.5931, 0.0319], ["Ga", 0.2271, 0.4115, 0.6743], ["Ga", 0.3166, 0.7567, 0.6934], ["N", 0.6913, 0.1653, 0.8984], ["N", 0.5297, 0.9189, 0.5046], ["O", 0.792, 0.0464, 0.482], ["O", 0.8262, 0.3785, 0.5527], ["Zr", 0.0299, 0.6227, 0.6108], ["O", 0.9541, 0.5308, 0.4426], ["Zr", 0.7923, 0.3582, 0.2346], ["O", 0.6974, 0.238, 0.6753], ["Ga", 0.9217, 0.5174, 0.8893], ["Ga", 0.6734, 0.8149, 0.9058], ["N", 0.4899, 0.4601, 0.1562], ["O", 0.3169, 0.0415, 0.8307], ["O", 0.7262, 0.6793, 0.826], ["O", 0.9485, 0.832, 0.1246], ["O", 0.1869, 0.6666, 0.7024], ["Ga", 0.6105, 0.455, 0.0436], ["O", 0.0925, 0.8918, 0.913], ["Ga", 0.4324, 0.3933, 0.8534], ["Ga", 0.5648, 0.3312, 0.627], ["O", 0.3612, 0.2991, 0.9682], ["Ga", 0.9209, 0.99, 0.4073], ["N", 0.8069, 0.4383, 0.8191], ["Ga", 0.3107, 0.4182, 0.4024], ["O", 0.0816, 0.4555, 0.6191], ["O", 0.5363, 0.0443, 0.689], ["O", 0.8937, 0.0354, 0.2589], ["O", 0.2854, 0.4552, 0.8186], ["Ga", 0.8251, 0.0588, 0.8943], ["O", 0.8887, 0.8347, 0.4311], ["O", 0.4003, 0.9205, 0.0582], ["Zr", 0.5572, 0.8789, 0.1586], ["O", 0.3488, 0.1271, 0.5585], ["O", 0.4948, 0.2013, 0.1402], ["O", 0.0619, 0.0127, 0.4636], ["N", 0.5576, 0.4814, 0.8966], ["Zr", 0.761, 0.5281, 0.5104], ["O", 0.0122, 0.648, 0.2338], ["N", 0.8509, 0.6554, 0.5924], ["Ga", 0.4011, 0.9142, 0.8969], ["O", 0.212, 0.5191, 0.3241], ["O", 0.0526, 0.4391, 0.9443], ["Ga", 0.9478, 0.6852, 0.3799], ["O", 0.0956, 0.7168, 0.4673], ["O", 0.3542, 0.7071, 0.4472], ["O", 0.1012, 0.036, 0.7165], ["Zr", 0.1861, 0.323, 0.9254], ["O", 0.2025, 0.3891, 0.1032], ["Zr", 0.8397, 0.7726, 0.7235], ["Zr", 0.1283, 0.7333, 0.8726], ["O", 0.8884, 0.0858, 0.0313]]}, "structure_after_r2scan": {"lattice_angstrom": [[11.41, -0.112, -0.008], [-0.112, 11.39, -0.065], [-0.008, -0.065, 11.787]], "sites_fractional": [["N", 0.6049, 0.4926, 0.6333], ["Ga", 0.5032, 0.082, 0.5386], ["N", 0.551, 0.8833, 0.8423], ["O", 0.7123, 0.5404, 0.1477], ["Ga", 0.3237, 0.1679, 0.7166], ["O", 0.8096, 0.9051, 0.8565], ["Zr", 0.2828, 0.9525, 0.1935], ["Zr", 0.7123, 0.8289, 0.445], ["Zr", 0.4724, 0.5881, 0.5446], ["O", 0.3331, 0.4587, 0.5656], ["O", 0.2814, 0.8824, 0.5861], ["Ga", 0.7366, 0.0579, 0.2506], ["O", 0.2738, 0.018, 0.3638], ["Zr", 0.3647, 0.3338, 0.1413], ["O", 0.9604, 0.2157, 0.5699], ["Zr", 0.0046, 0.3577, 0.4773], ["Ga", 0.5822, 0.1542, 0.7826], ["Ga", 0.2683, 0.1692, 0.4201], ["N", 0.6834, 0.2017, 0.3101], ["Zr", 0.0634, 0.5019, 0.1145], ["N", 0.1854, 0.261, 0.7326], ["N", 0.4619, 0.2677, 0.7472], ["O", 0.4609, 0.498, 0.3943], ["O", 0.9832, 0.6463, 0.8041], ["O", 0.697, 0.7848, 0.0602], ["Zr", 0.1102, 0.9152, 0.5742], ["O", 0.6191, 0.6641, 0.4607], ["O", 0.7933, 0.6876, 0.3165], ["Zr", 0.7652, 0.2152, 0.4906], ["O", 0.657, 0.0306, 0.1132], ["O", 0.4669, 0.7315, 0.6542], ["Zr", 0.8231, 0.692, 0.1415], ["N", 0.3666, 0.2698, 0.3237], ["O", 0.7162, 0.8503, 0.6267], ["O", 0.947, 0.4048, 0.1865], ["O", 0.1716, 0.2972, 0.4451], ["O", 0.1339, 0.0042, 0.1343], ["Ga", 0.2219, 0.67, 0.3572], ["Zr", 0.3826, 0.8791, 0.4269], ["N", 0.2268, 0.7948, 0.25], ["O", 0.1429, 0.6668, 0.0343], ["Ga", 0.6684, 0.5243, 0.7927], ["Ga", 0.7914, 0.2804, 0.806], ["O", 0.4495, 0.9393, 0.274], ["Ga", 0.0967, 0.7683, 0.1537], ["Ga", 0.5242, 0.2271, 0.2943], ["Zr", 0.5781, 0.5649, 0.279], ["O", 0.5704, 0.2283, 0.5021], ["O", 0.9083, 0.168, 0.7986], ["O", 0.6851, 0.9078, 0.2946], ["O", 0.6989, 0.3169, 0.0909], ["Ga", 0.975, 0.9992, 0.1203], ["O", 0.3025, 0.7979, 0.8434], ["O", 0.5357, 0.7212, 0.2275], ["Ga", 0.5643, 0.8787, 0.6795], ["Ga", 0.1559, 0.0248, 0.8628], ["O", 0.0093, 0.8133, 0.6679], ["O", 0.1278, 0.1602, 0.938], ["O", 0.706, 0.4552, 0.356], ["O", 0.8879, 0.2777, 0.3676], ["Ga", 0.6274, 0.1747, 0.049], ["Ga", 0.0383, 0.1818, 0.7001], ["O", 0.9123, 0.5939, 0.0326], ["Ga", 0.225, 0.4142, 0.6767], ["Ga", 0.3161, 0.764, 0.6904], ["N", 0.6889, 0.163, 0.899], ["N", 0.5361, 0.9226, 0.499], ["O", 0.7888, 0.0417, 0.4744], ["O", 0.8207, 0.3788, 0.5515], ["Zr", 0.0301, 0.6256, 0.6078], ["O", 0.9542, 0.5359, 0.4455], ["Zr", 0.7886, 0.3579, 0.2386], ["O", 0.696, 0.2338, 0.6777], ["Ga", 0.9201, 0.5208, 0.8891], ["Ga", 0.6753, 0.8137, 0.9082], ["N", 0.4893, 0.4537, 0.1623], ["O", 0.3179, 0.0409, 0.8284], ["O", 0.7256, 0.681, 0.8245], ["O", 0.952, 0.8352, 0.1268], ["O", 0.1896, 0.6643, 0.7007], ["Ga", 0.6092, 0.4538, 0.0478], ["O", 0.093, 0.886, 0.9099], ["Ga", 0.4312, 0.3927, 0.8566], ["Ga", 0.5639, 0.3314, 0.6322], ["O", 0.358, 0.299, 0.9694], ["Ga", 0.9268, 0.0005, 0.4032], ["N", 0.8056, 0.4382, 0.8171], ["Ga", 0.3099, 0.413, 0.4044], ["O", 0.0789, 0.4556, 0.6199], ["O", 0.5275, 0.0421, 0.6865], ["O", 0.8986, 0.0417, 0.2572], ["O", 0.2837, 0.4565, 0.8205], ["Ga", 0.8264, 0.0609, 0.8994], ["O", 0.8995, 0.841, 0.4342], ["O", 0.4044, 0.9169, 0.0572], ["Zr", 0.559, 0.8757, 0.1572], ["O", 0.3453, 0.1303, 0.5582], ["O", 0.487, 0.1943, 0.1353], ["O", 0.0682, 0.0294, 0.4628], ["N", 0.5578, 0.4829, 0.903], ["Zr", 0.7567, 0.5312, 0.5148], ["O", 0.0132, 0.6465, 0.2327], ["N", 0.85, 0.6518, 0.6025], ["Ga", 0.4056, 0.9168, 0.8978], ["O", 0.2119, 0.5137, 0.3266], ["O", 0.0497, 0.4387, 0.9429], ["Ga", 0.9511, 0.6878, 0.3769], ["O", 0.1002, 0.7222, 0.4654], ["O", 0.3561, 0.7046, 0.4454], ["O", 0.1015, 0.0305, 0.7086], ["Zr", 0.1827, 0.3208, 0.9221], ["O", 0.1972, 0.3866, 0.1003], ["Zr", 0.8432, 0.7779, 0.7257], ["Zr", 0.1352, 0.7268, 0.874], ["O", 0.89, 0.0898, 0.0343]]}, "run_times": ["r²SCAN and HSE06 on the channel's crystal in our DFT code (8 atoms): 26 s on 16 vCPUs (Intel Xeon).", "melt, quench and vibrations of the glass with PET-MAD, 6 runs (115 atoms): 1,080 to 1,860 s each on 4 vCPUs (Intel Xeon).", "r²SCAN relaxation of the glass in our DFT code, 6 runs (115 atoms): 143 to 589 s each on 16 vCPUs (AMD EPYC, Intel Xeon).", "levels of the glass in our DFT code, once with HSE06 and twice with dielectric-dependent PBE0, 6 runs (115 atoms): 314 to 599 s each on 16 vCPUs (AMD EPYC, Intel Xeon).", "melt and quench of the insulator on the channel with PET-MAD, 10 runs (230 atoms): 1,176 to 1,352 s each on 16 vCPUs (AMD EPYC, Intel Xeon).", "r²SCAN relaxation of the stack in our DFT code, 10 runs (230 atoms): 109 to 415 s each on 16 vCPUs (AMD EPYC, Intel Xeon)."]}